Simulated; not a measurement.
{"formula": "TaCoIrCu", "space_group": "F-43m", "property": "relaxed structure and formation energy", "method": {"name": "r²SCAN", "program": "dft", "known_error": "On magnetic metals in our tests, it missed measured formation enthalpies by 0.08 eV per atom and volumes by 2% on average. Its competing phases and elements may have used any of our builds. Put on one zero, their energies agreed within 0.13 meV per atom in nine of ten, but about one magnetic run in fifty ended in another state."}, "notes": ["A learned potential took the relaxation's first steps, and DFT finished it. No distortion of lower symmetry was looked for, except any that an order of spins or orbitals brings, so the crystal may be unstable against one.", "The values with spin–orbit coupling rest on a further run, with no atom moved and the spins started along c. All the others leave it out.", "The hull is built from a list of measured and predicted phases of these elements, in the same method. Most of those were relaxed by a learned potential and then loosely by DFT, which in a few left the potential's cell as it was.", "In our tests the cohesive energies of 22 transition metals missed by 0.4 eV per atom on average, and a compound carries its elements' errors in proportion.", "The states at the Fermi level are averaged over about 0.1 eV.", "Our list of phases has no other structure of this formula, so none was compared.", "r²SCAN puts the magnetic metals Cr, Fe and Co too low in energy beside many of their compounds, so one that has been made can seem unstable, most of all where that element is among its competing phases. In our tests, the formation energies of CoSb, Co₂P, Zr₂Co, HfCo₂, FeGe, FeSi and Cr₃Si lay about 0.1 to 0.2 eV per atom above measured ones, but those of Pt's alloys with Cr or Fe (CrPt₃, FePt, FePt₃ and Fe₃Pt) lay about as far below.", "A non-collinear magnetic order, of which none was calculated, may be lower.", "r²SCAN can give a metal moments that are too large, or that the real one lacks, and can choose the wrong order."], "caution": "Some of these results are doubtful; see the notes after them.", "values": {"formation_energy_eV_per_atom": -0.26, "energy_above_hull_meV_per_atom": 66, "cohesive_energy_eV_per_atom": 6.18, "band_gap_eV": 0.0, "states_at_fermi_level_per_eV_per_atom": 0.41, "unenhanced_sommerfeld_coefficient_mJ_per_K2_per_mol_of_atoms": 0.97, "density_g_per_cm3": 15.02, "volume_Å3_per_atom": 13.7, "magnetic_order": "antiferromagnetic", "kind_of_order_is_decided_in_this_method": true, "net_moment_μB_per_formula_unit": 0.0, "formation_energy_with_spin_orbit_eV_per_atom": -0.263, "band_gap_with_spin_orbit_eV": 0.0, "states_at_fermi_level_with_spin_orbit_per_eV_per_atom": 0.4, "dimensions_of_bonding": 3, "is_polar": false, "nearest_neighbours_Å": {"Co–Cu": 2.61, "Ta–Co": 2.61, "Ta–Ir": 2.61}, "neighbours": {"Ta": "4 Co at 2.61 Å, 4 Ir at 2.61 Å and 6 Cu at 3.01 Å", "Co": "4 Ta at 2.61 Å, 4 Cu at 2.61 Å and 6 Ir at 3.01 Å", "Ir": "4 Ta at 2.61 Å, 4 Cu at 2.61 Å and 6 Co at 3.01 Å", "Cu": "4 Co at 2.61 Å, 4 Ir at 2.61 Å and 6 Ta at 3.01 Å"}, "lowest_mixture_of_other_formulas": [{"formula": "TaIr", "space_group": "Cmcm", "share_of_atoms": 0.5, "formation_energy_eV_per_atom": -0.652, "structure_is_by_analogy": true}, {"formula": "Co", "share_of_atoms": 0.25}, {"formula": "Cu", "share_of_atoms": 0.25}], "energy_above_that_mixture_meV_per_atom": 66}, "structure": {"cell": {"a": 6.03}, "sites": [["Ta", "4a", 0, 0, 0], ["Co", "4c", 0.25, 0.25, 0.25], ["Ir", "4d", 0.75, 0.75, 0.75], ["Cu", "4b", 0.5, 0.5, 0.5]], "relaxed_in": "r²SCAN", "before_relaxation": {"source": "a calculated one from the Alexandria database", "space_group": "F-43m", "cell": {"a": 6.055}, "sites": [["Ta", "4a", 0, 0, 0], ["Co", "4c", 0.25, 0.25, 0.25], ["Ir", "4d", 0.75, 0.75, 0.75], ["Cu", "4b", 0.5, 0.5, 0.5]]}}, "notes_on_the_results": {"notes": ["In a separate calculation of its elastic constants at 0 K, a strain lowered the structure's energy, so it came out mechanically unstable. These values are for it undistorted.", "The formation energy is relative to bcc Ta, ferromagnetic fcc Co (lower in r²SCAN than its usual form), fcc Ir and fcc Cu.", "The TaIr in the mixture lies 11 meV per atom below a measured form, which is in space group Pmma (COD 1523600).", "In its magnetic order, a distortion strains the crystal by up to 2.2%, which is averaged out in the structure that is given."]}, "run_times": {"relaxation_and_ground_state": ["The learned potential PET-OMat, first guess at the structure, which DFT may not use (4 atoms): 11 s on 4 vCPUs (AMD EPYC).", "r²SCAN single point, 7 runs: from 7 s (4 atoms, 8×8×8 k-mesh, light settings) to 54 s (16 atoms, 128 k-points, spin-polarised, light settings) on 4 vCPUs (Intel Xeon), summing to 2.5 min.", "r²SCAN single point, 2 runs (spin-polarised): 40 s (8 atoms, 2,048 k-points) and 81 s (16 atoms, 1,024 k-points) on 16 vCPUs (Intel Xeon).", "r²SCAN relaxation (4 atoms, 9×9×9 k-mesh, spin-polarised, 5 steps): 18 s on 4 vCPUs (Intel Xeon).", "r²SCAN relaxation, 3 runs (spin-polarised): from 10 s (4 atoms, 16×16×16 k-mesh, 5 steps) to 1.9 min (8 atoms, 2,048 k-points, 6 steps) on 16 vCPUs, summing to 2.8 min.", "r²SCAN single point with band energies (8 atoms, 2,048 k-points, bands at 207 k-points, spin-polarised): 57 s on 16 vCPUs (Intel Xeon).", "r²SCAN single point with density of states (8 atoms, 245 k-points, 1,960-point k-mesh for the density of states, spin-polarised): 35 s on 16 vCPUs (Intel Xeon).", "r²SCAN+SOC single point with density of states (8 atoms, 245 k-points, 1,960-point k-mesh for the density of states): 55 s on 16 vCPUs (Intel Xeon).", "Together these used 2.1 vCPU-hours."]}}